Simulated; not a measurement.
{"formula": "LuBiO3", "space_group": "C2/c", "property": "point defect", "of": {"defect": "Sn on Bi's site"}, "method": {"name": "DD-RSH-CAM supercell at one k-point, with the atoms held where r²SCAN left them after a search in PBEsol, and corrected for its size", "program": "VASP 6.6.1, with our DFT code for the band gap and the permittivities, and pydefect 0.10.1 for the correction", "known_error": "Seventeen donors' levels were 0.19 eV from measured ones on average, but the six deeper than 0.1 eV were 0.4 off and the worst 1.7."}, "notes": ["Only the nearest neighbours are listed, so longer bonds may be left out.", "In our tests on nine oxides of Zn, Cd or main-group metals, DD-RSH-CAM's gap was always wider than the measured one, by 0.7 eV on average. So this gap may be too wide, and levels may lie nearer one edge or both than is given.", "The remaining notes are on the crystal's structure and ground state.", "With spin–orbit coupling a gap in r²SCAN is usually too narrow, so it needn't be nearer the real one than the gap without."], "caution": "Some of these results are doubtful; see the notes after them.", "values": {"host_band_gap_eV": 4.9, "stable_charges": [1, -1], "transition_levels": [{"charges": "+1/-1", "above_valence_band_eV": 3.12, "below_conduction_band_eV": 1.78}]}, "structure": {"cell": {"a": 10.25, "b": 6.096, "c": 10.459, "beta": 108.45}, "sites": [["Lu", "4c", 0.25, 0.25, 0], ["Lu", "4e", 0, 0.2497, 0.25], ["Bi", "8f", 0.1362, 0.1689, 0.6347], ["O", "8f", 0.0774, 0.1713, 0.0792], ["O", "8f", 0.1489, 0.0356, 0.8274], ["O", "8f", 0.1673, 0.4593, 0.368]], "relaxed_in": "r²SCAN", "starting_structure": "a calculated one from the Alexandria database"}, "ground_state": {"method": "r²SCAN", "program": "our DFT code", "energy_above_hull_meV_per_atom": 31, "magnetic_order": "none"}, "notes_on_the_results": {"notes": ["Charges from +1 to −1 were calculated, in a supercell of 60 atoms whose images lie 10.3 Å apart. There, at one mean-value k-point, away from Γ, VASP relaxed ten defect structures with PBEsol, and then, with r²SCAN, the best at each charge that the defect held. A relaxation stops, often at its first step in the second functional, once it is predicted to gain under 4 meV more in the first or 8 meV in the second, and that gain is counted. One that runs out of steps may have up to 50 meV left. The size correction (after Kumagai and Oba) uses a static permittivity of 14 to 41 by axis. Of two sites it is on the one that is lowest at a charge of −1, by 0.00 eV in PBEsol. Its other charges were started only there, and on another site its levels may differ.", "VASP then ran DD-RSH-CAM on three of the defect's structures and on the perfect cell, with the atoms held. Those are the states that were stable in r²SCAN or might become so, and the hybrid hasn't tested any other charge. The valence-band top is the perfect cell's highest level, moved by r²SCAN's step from its k-point to the true top, and the gap of 4.9 eV is DD-RSH-CAM's by our DFT code. These values leave out spin–orbit coupling, which narrows the ground state's gap by 0.31 eV. DD-RSH-CAM's share of exact exchange falls from 100% at short range to 22% at long range, which is the inverse of the crystal's electronic permittivity, and is half way between at 0.4 Å.", "As the Fermi level rises through the gap, the defect's charge goes from +1 to −1. (+1/−1) lies 3.12 eV above the valence-band top and 1.78 eV below the conduction-band bottom. It takes more than one electron at once (negative U), and there the charge 0 lies 0.37 eV higher.", "Counting from the valence-band top, the study from r²SCAN's energies, in HSE06's gap of 4.1 eV, has (+1/−1) at 2.41 eV. That puts (+1/−1) 1.69 eV below HSE06's conduction-band bottom.", "At a charge of −1, it has 4 O at 2.12 to 2.78 Å, where Bi had 4 O at 2.14 to 2.59 Å. At a charge of +1, it has 5 O at 2.02 to 2.19 Å, where Bi had 4 O at 2.14 to 2.59 Å, and 2 O atoms have moved 0.8 Å towards the defect's site.", "At a charge of 0, DD-RSH-CAM leaves a force of 0.8 eV/Å, net of any in the perfect cell, on an atom of a localised state that misses being stable by 0.37 eV, so that state might gain up to some tenths of an eV by relaxing.", "The remaining notes are on the crystal's structure and ground state.", "The crystal's relaxation began in space group Cc with 20 atoms in the primitive cell, and ended within 0.03 Å of the higher symmetry of space group C2/c.", "Without spin–orbit coupling, a wide gap in r²SCAN of an oxide of Bi is typically within about 10% of the measured edge of absorption."]}, "run_times": {"this_property": ["Our DFT code, r²SCAN DFPT permittivity and Born charges with their ground state (20 atoms, 32 k-points, further k-points of its own for the field's response): 62 s on 16 vCPUs (Intel Xeon).", "Our DFT code, RPA@r²SCAN dielectric matrix at one q-point with its ground state (20 atoms, 3 k-points, 1,293 empty bands, 150 eV screening cutoff): 41 s on 16 vCPUs (AMD EPYC).", "Our DFT code, DD-RSH-CAM single point (20 atoms, 18 k-points): 2.0 min on 16 vCPUs (Intel Xeon).", "Our DFT code, DD-RSH-CAM's screened stand-in single point with band energies (20 atoms, 18 k-points, bands at 4 k-points): 1.9 min on 16 vCPUs (AMD EPYC).", "Our DFT code, r²SCAN single point (20 atoms, 32 k-points): 19 s on 4 vCPUs (Intel Xeon).", "Our DFT code, r²SCAN single point (20 atoms, 120 k-points): 14 s on 16 vCPUs (AMD EPYC).", "Our DFT code, HSE06 single point with band energies (20 atoms, 18 k-points, bands at 4 k-points): 99 s on 16 vCPUs (AMD EPYC).", "Our DFT code, r²SCAN single point with band energies (20 atoms, 64 k-points, bands at 4 k-points): 33 s on 4 vCPUs (Intel Xeon).", "Our DFT code, r²SCAN DFPT Γ-point phonons, permittivity and Born charges with their ground state (20 atoms, 32 k-points, further k-points of its own for the field's response): 71 s on 16 vCPUs (AMD EPYC).", "Our DFT code, r²SCAN DFPT Γ-point phonons with their ground state (20 atoms, 108 k-points): 2.6 min on 16 vCPUs (AMD EPYC).", "pydefect, finite-size charge corrections, 11 runs: 2 to 3 s each on 4 vCPUs, summing to 24 s.", "Its runs, timed or not, include those on the perfect crystal, and the semilocal search for the defect's structures."]}}